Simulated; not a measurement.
{"formula": "MgPdAl3", "space_group": "Pnma", "property": "relaxed structure and formation energy", "method": {"name": "r²SCAN", "program": "dft", "known_error": "On alloys and other crystals with few anions or none in our tests, it missed measured formation enthalpies by 0.05 eV per atom and volumes by 1.5% on average. Its competing phases and elements may have used any of our builds. Put on one zero, their energies agreed within 0.13 meV per atom in nine of ten, but about one magnetic run in fifty ended in another state."}, "notes": ["The hull is built from a list of measured and predicted phases of these elements, in the same method. Most of those were relaxed by a learned potential and then loosely by DFT, which in a few left the potential's cell as it was.", "In our tests the cohesive energies of 22 transition metals missed by 0.4 eV per atom on average, and a compound carries its elements' errors in proportion.", "The states at the Fermi level are averaged over about 0.1 eV.", "A label such as Al1 counts that element's sites, in the structure's order.", "The formation energy is relative to hcp Mg, fcc Pd (ferromagnetic in r²SCAN, unlike the real metal; the moments lower that metal by about 10 meV per Pd atom) and fcc Al.", "Our list of phases has no other structure of this formula, so none was compared."], "caution": "Some of these results are doubtful; see the notes after them.", "values": {"formation_energy_eV_per_atom": -0.386, "energy_above_hull_meV_per_atom": 61, "cohesive_energy_eV_per_atom": 3.7, "band_gap_eV": 0.0, "states_at_fermi_level_per_eV_per_atom": 0.27, "unenhanced_sommerfeld_coefficient_mJ_per_K2_per_mol_of_atoms": 0.64, "density_g_per_cm3": 4.0, "volume_Å3_per_atom": 17.59, "magnetic_order": "none", "dimensions_of_bonding": 3, "is_polar": false, "nearest_neighbours_Å": {"Pd–Al": 2.49, "Mg–Pd": 2.79}, "neighbours": {"Mg": "2 Pd at 2.79 Å, 9 Al at 3.01 to 3.38 Å and 2 Mg at 3.27 Å", "Pd": "7 Al at 2.49 to 2.60 Å and 2 Mg at 2.79 Å", "Al1": "3 Pd (1 at 2.53 and 2 at 2.59 Å), 6 Al at 2.68 to 2.91 Å and 3 Mg (1 at 3.27 and 2 at 3.38 Å) [distorted cuboctahedron]", "Al2": "2 Pd at 2.60 Å, 6 Al at 2.68 to 2.98 Å and 3 Mg (2 at 3.18 and 1 at 3.21 Å)", "Al3": "2 Pd at 2.49 Å (159° apart), 6 Al (2 at 2.83, 2 at 2.91 and 2 at 2.98 Å) and 3 Mg (2 at 3.01 and 1 at 3.07 Å)"}, "shortest_distances_of_other_pairs_Å": {"Pd–Pd": 3.94}, "lowest_mixture_of_other_formulas": [{"formula": "Mg2PdAl3", "space_group": "P6_3/mmc", "share_of_atoms": 0.6, "formation_energy_eV_per_atom": -0.408, "structure_is_from": "Alexandria"}, {"formula": "Pd8Al21", "space_group": "I4_1/a", "share_of_atoms": 0.362, "formation_energy_eV_per_atom": -0.556, "structure_is_from": "the Materials Project"}, {"formula": "Al", "share_of_atoms": 0.037}], "energy_above_that_mixture_meV_per_atom": 61}, "structure": {"cell": {"a": 8.269, "b": 3.941, "c": 10.796}, "sites": [["Mg", "4c", 0.1567, 0.25, -0.0149], ["Pd", "4c", 0.1563, 0.25, 0.3714], ["Al", "4c", 0.0402, 0.25, 0.5884], ["Al", "4c", 0.3187, 0.25, 0.7151], ["Al", "4c", 0.4355, 0.25, 0.286]], "relaxed_in": "r²SCAN", "before_relaxation": {"source": "a guess, made by putting other elements into a known structure and scaling its cell", "space_group": "Pnma", "cell": {"a": 8.152, "b": 4.038, "c": 10.831}, "sites": [["Mg", "4c", 0.1827, 0.25, 0.0054], ["Pd", "4c", 0.1136, 0.25, 0.358], ["Al", "4c", 0.0521, 0.25, 0.5824], ["Al", "4c", 0.3523, 0.25, 0.7254], ["Al", "4c", 0.3872, 0.25, 0.2763]]}}, "notes_on_the_results": {"notes": ["DFT reaches this structure both by itself and after a learned potential has taken the relaxation's first steps. No distortion of lower symmetry was looked for, except any that an order of spins or orbitals brings, so the crystal may be unstable against one.", "The crystal's relaxation moved far from the starting structure.", "No moments survive from a start with parallel spins."]}, "run_times": {"relaxation_and_ground_state": ["The learned potential PET-MAD, first guess at the structure, which DFT may not use (20 atoms): 13 s on 4 vCPUs (AMD EPYC).", "r²SCAN single point, 3 runs (20 atoms): from 13 s (108 k-points, light settings) to 18 s (24 k-points, spin-polarised) on 4 vCPUs (AMD EPYC), summing to 47 s.", "r²SCAN single point, 2 runs (20 atoms): 8 s (264 k-points) and 8 s (108 k-points, spin-polarised, light settings) on 16 vCPUs (AMD EPYC).", "r²SCAN relaxation, 3 runs (20 atoms): from 12 s (48 k-points, 7 steps) to 25 s (264 k-points, 4 steps) on 16 vCPUs (AMD EPYC), summing to 57 s.", "r²SCAN single point with band energies (20 atoms, 120 k-points, bands at 120 k-points): 17 s on 16 vCPUs (AMD EPYC).", "Together these used 28 vCPU-minutes."]}}